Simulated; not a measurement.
{"material": "amorphous Si₀.₆Ca₀.₄O₁.₆ on GaP", "family": "amorphous insulators on silicon, germanium and other cubic channels", "design": {"channel": "GaP", "host": "Si", "guest": "Ca", "share": 0.4, "nitrogen": 0}, "what": "one cell of amorphous Si₀.₆Ca₀.₄O₁.₆", "formula": "Ca18O72Si27", "method": "Quenched from the melt with the learned potential PET-MAD, which also gave the vibrations, and relaxed with its cell in r²SCAN (our DFT code). The gap with vibrations is from one snapshot, so its difference from the gap at rest is noisy. A gap is at Γ. It passes over one filled level for every 20 anions, and up to as many empty ones that are spread over fewer than ten atoms. The optical permittivity is from r²SCAN in VASP.", "check_against_measurements": {"summary": "This method failed its check, against internal photoemission from one group on 12 channels and photoemission from seven groups on silicon. Between channels, a change in the insulator's conduction edge over the channel's valence edge was 0.68 eV off (root mean square), where 0.5 was allowed and predicting no change gives 0.70. A change of insulator was 0.69 eV off for electrons, against 0.64, and 0.87 for holes, against 0.92. Without silica, both were about twice as far off as predicting no change. Against internal photoemission, the conduction edges of insulators other than silica lay 0.5 eV too low on silicon, on average, and 0.5 eV too high on germanium. Barriers for holes were 0.7 eV too high on average, and Al₂O₃'s and HfO₂'s on silicon 0.9 to 2.3 eV too high. Nine of the alloy channels weren't compared, SiGe among them. The channel's gap, which the barrier for electrons subtracts, is unchecked, as are the density, the permittivity and the bonds.", "properties": {}}, "caveats": ["By our own rule, a cell is partly crystallised if its cations' strongest Bragg peak is over half a perfect crystal's. Glassy ones have 0.15 to 0.4 of it, and some lie between.", "The hybrid's gaps of these glasses can miss those of real films by about 2 eV either way. Silica's is 9.9 eV against a measured 8.9 (Afanas'ev and Stesmans, 2000)."], "quench_ps": 14.1, "partly_crystallised": false, "density_g_cm3": 2.554, "optical_permittivity_zz": 2.453, "gap_ev": {"r2scan": 4.649, "hse06": 5.729, "dielectric_dependent_pbe0": 8.016, "dielectric_dependent_pbe0_with_vibrations": 7.69}, "cations": {"Ca": {"anions_around": 5.556, "median_bond_angstrom": 2.372}, "Si": {"anions_around": 4.0, "median_bond_angstrom": 1.628}}, "largest_force_left_ev_angstrom": 0.054, "structure_from_learned_potential": {"lattice_angstrom": [[12.021, 0.0, 0.0], [0.0, 12.021, 0.0], [0.0, 0.0, 12.021]], "sites_fractional": [["O", 0.6077, 0.2616, 0.0984], ["O", 0.519, 0.9443, 0.2694], ["O", 0.9378, 0.0906, 0.0569], ["O", 0.8067, 0.6607, 0.1044], ["O", 0.5459, 0.3928, 0.3602], ["O", 0.6112, 0.1957, 0.6305], ["O", 0.9385, 0.4319, 0.6489], ["Si", 0.3222, 0.3459, 0.5382], ["O", 0.2727, 0.8298, 0.5441], ["O", 0.9959, 0.0311, 0.6548], ["O", 0.7623, 0.5431, 0.8309], ["O", 0.761, 0.8695, 0.3543], ["O", 0.0941, 0.9534, 0.8579], ["O", 0.1163, 0.6777, 0.796], ["Si", 0.5413, 0.6804, 0.5834], ["O", 0.3781, 0.4642, 0.5011], ["Si", 0.7124, 0.6664, 0.7913], ["Si", 0.3323, 0.0645, 0.7183], ["O", 0.9272, 0.2243, 0.6979], ["Si", 0.829, 0.3996, 0.0983], ["O", 0.8473, 0.2878, 0.1681], ["Si", 0.1665, 0.347, 0.3327], ["Si", 0.3916, 0.9729, 0.2591], ["Ca", 0.6483, 0.8406, 0.1568], ["Si", 0.887, 0.9124, 0.3523], ["O", 0.4325, 0.2699, 0.9654], ["Ca", 0.3434, 0.2755, 0.1256], ["O", 0.7189, 0.4657, 0.148], ["O", 0.6231, 0.6939, 0.8875], ["Ca", 0.9309, 0.8721, 0.8801], ["Ca", 0.0736, 0.3154, 0.572], ["Ca", 0.3525, 0.7377, 0.0587], ["O", 0.3518, 0.0895, 0.1914], ["O", 0.6775, 0.1437, 0.4221], ["Si", 0.0238, 0.9622, 0.544], ["Si", 0.294, 0.5573, 0.2372], ["Ca", 0.0177, 0.1726, 0.1982], ["O", 0.2436, 0.3029, 0.436], ["O", 0.323, 0.5015, 0.1156], ["O", 0.9747, 0.666, 0.959], ["Si", 0.5267, 0.7959, 0.8975], ["O", 0.0305, 0.831, 0.5735], ["Ca", 0.9998, 0.5387, 0.3254], ["O", 0.3264, 0.038, 0.5883], ["O", 0.2286, 0.1281, 0.7855], ["Ca", 0.2866, 0.7659, 0.7392], ["O", 0.7897, 0.2958, 0.5483], ["O", 0.0194, 0.6558, 0.1806], ["O", 0.8943, 0.6694, 0.5245], ["Si", 0.1115, 0.6696, 0.9306], ["Si", 0.2524, 0.4701, 0.995], ["Ca", 0.641, 0.0485, 0.783], ["Ca", 0.9498, 0.6172, 0.7065], ["O", 0.9748, 0.8064, 0.3624], ["O", 0.2208, 0.3419, 0.9996], ["O", 0.8185, 0.7421, 0.7717], ["O", 0.4172, 0.6655, 0.6311], ["Si", 0.7147, 0.1824, 0.542], ["O", 0.2583, 0.6836, 0.2298], ["O", 0.5855, 0.792, 0.525], ["Ca", 0.771, 0.1606, 0.0193], ["Si", 0.2675, 0.9534, 0.4989], ["O", 0.2594, 0.044, 0.9905], ["O", 0.4763, 0.3603, 0.7273], ["O", 0.6324, 0.638, 0.6807], ["O", 0.1333, 0.0188, 0.1751], ["Si", 0.9366, 0.6233, 0.0839], ["Ca", 0.4801, 0.5425, 0.8044], ["O", 0.8182, 0.5664, 0.3108], ["O", 0.1466, 0.5511, 0.9868], ["O", 0.1782, 0.7657, 0.9953], ["O", 0.5176, 0.8241, 0.0286], ["O", 0.0436, 0.3565, 0.3858], ["Si", 0.2064, 0.0141, 0.8685], ["O", 0.4039, 0.5613, 0.3197], ["Ca", 0.6136, 0.9549, 0.4293], ["O", 0.933, 0.4849, 0.0961], ["Si", 0.5641, 0.2771, 0.9712], ["O", 0.5598, 0.8925, 0.8135], ["O", 0.557, 0.5844, 0.481], ["Si", 0.8857, 0.0928, 0.7033], ["O", 0.3123, 0.9522, 0.7947], ["O", 0.4412, 0.141, 0.7375], ["O", 0.332, 0.4933, 0.8909], ["Si", 0.8894, 0.9771, 0.1091], ["O", 0.923, 0.9891, 0.4586], ["Si", 0.7299, 0.4173, 0.8692], ["O", 0.7811, 0.0842, 0.6132], ["O", 0.756, 0.9799, 0.0903], ["Ca", 0.6694, 0.2935, 0.2708], ["O", 0.6039, 0.4058, 0.9157], ["Si", 0.7399, 0.591, 0.2045], ["O", 0.6322, 0.1882, 0.8968], ["O", 0.7541, 0.3465, 0.7572], ["O", 0.1402, 0.0023, 0.4883], ["O", 0.3333, 0.9697, 0.3815], ["O", 0.9481, 0.8659, 0.0675], ["O", 0.1798, 0.2684, 0.2285], ["Si", 0.4917, 0.2483, 0.6619], ["Ca", 0.1042, 0.8159, 0.1726], ["Si", 0.2518, 0.0184, 0.1223], ["Ca", 0.2869, 0.6634, 0.466], ["O", 0.6395, 0.6681, 0.2426], ["Ca", 0.3103, 0.3104, 0.831], ["O", 0.8094, 0.3655, 0.9663], ["O", 0.2406, 0.3526, 0.6434], ["Si", 0.8501, 0.3349, 0.6652], ["O", 0.2027, 0.4776, 0.3014], ["O", 0.1016, 0.6507, 0.4564], ["O", 0.3151, 0.9, 0.1662], ["Si", 0.0009, 0.7349, 0.4795], ["Ca", 0.7279, 0.6859, 0.4242], ["O", 0.4194, 0.2525, 0.5478], ["O", 0.4125, 0.7252, 0.8704], ["Si", 0.4812, 0.493, 0.4114], ["O", 0.9156, 0.9902, 0.2468], ["O", 0.8383, 0.0422, 0.8154]]}, "structure_after_r2scan": {"lattice_angstrom": [[12.172, -0.122, -0.018], [-0.122, 12.011, 0.446], [-0.018, 0.446, 11.721]], "sites_fractional": [["O", 0.6089, 0.2625, 0.1135], ["O", 0.5206, 0.9492, 0.2642], ["O", 0.9357, 0.106, 0.0349], ["O", 0.8152, 0.6632, 0.103], ["O", 0.5348, 0.3937, 0.3626], ["O", 0.6114, 0.1967, 0.6395], ["O", 0.9377, 0.4305, 0.644], ["Si", 0.3182, 0.3442, 0.5531], ["O", 0.2688, 0.8238, 0.5495], ["O", 0.9946, 0.0455, 0.6417], ["O", 0.7672, 0.5442, 0.8317], ["O", 0.7674, 0.8785, 0.3559], ["O", 0.0876, 0.9506, 0.8475], ["O", 0.1165, 0.6724, 0.7873], ["Si", 0.5407, 0.6751, 0.5787], ["O", 0.3751, 0.463, 0.5067], ["Si", 0.7164, 0.6671, 0.7858], ["Si", 0.3421, 0.0519, 0.7166], ["O", 0.9126, 0.2222, 0.7014], ["Si", 0.8296, 0.4004, 0.1014], ["O", 0.8464, 0.2874, 0.1797], ["Si", 0.159, 0.3479, 0.349], ["Si", 0.3942, 0.9747, 0.2537], ["Ca", 0.647, 0.8478, 0.1528], ["Si", 0.8917, 0.9253, 0.3429], ["O", 0.4308, 0.2743, 0.9854], ["Ca", 0.343, 0.2859, 0.1505], ["O", 0.7222, 0.4681, 0.1461], ["O", 0.6379, 0.701, 0.8872], ["Ca", 0.9278, 0.8612, 0.8705], ["Ca", 0.0743, 0.3005, 0.5959], ["Ca", 0.3585, 0.7453, 0.0555], ["O", 0.3509, 0.0938, 0.183], ["O", 0.6629, 0.1553, 0.4213], ["Si", 0.0289, 0.9729, 0.5377], ["Si", 0.2884, 0.5579, 0.2379], ["Ca", 0.0239, 0.176, 0.1804], ["O", 0.238, 0.2992, 0.4539], ["O", 0.3146, 0.499, 0.1185], ["O", 0.9818, 0.6744, 0.96], ["Si", 0.5342, 0.7909, 0.8876], ["O", 0.0238, 0.8391, 0.5706], ["Ca", 0.9899, 0.5394, 0.357], ["O", 0.3483, 0.0243, 0.5856], ["O", 0.2329, 0.1177, 0.7632], ["Ca", 0.2923, 0.7544, 0.7415], ["O", 0.7799, 0.3044, 0.543], ["O", 0.0196, 0.6495, 0.1904], ["O", 0.9013, 0.6688, 0.5136], ["Si", 0.1147, 0.6667, 0.9251], ["Si", 0.2449, 0.4649, 0.9969], ["Ca", 0.6413, 0.0439, 0.8073], ["Ca", 0.951, 0.6119, 0.7044], ["O", 0.9801, 0.8216, 0.3519], ["O", 0.2157, 0.3345, 0.0131], ["O", 0.823, 0.7407, 0.7539], ["O", 0.419, 0.6584, 0.6298], ["Si", 0.7063, 0.1886, 0.5417], ["O", 0.2563, 0.6851, 0.2227], ["O", 0.5851, 0.7876, 0.5117], ["Ca", 0.7622, 0.1685, 0.0428], ["Si", 0.2737, 0.9502, 0.501], ["O", 0.2529, 0.047, 0.9781], ["O", 0.4753, 0.3492, 0.7414], ["O", 0.6314, 0.6346, 0.6806], ["O", 0.1358, 0.0197, 0.171], ["Si", 0.9412, 0.6225, 0.0879], ["Ca", 0.4763, 0.5316, 0.8059], ["O", 0.8118, 0.5577, 0.3174], ["O", 0.14, 0.544, 0.9874], ["O", 0.1893, 0.7597, 0.9814], ["O", 0.5247, 0.83, 0.0165], ["O", 0.0409, 0.358, 0.4079], ["Si", 0.2015, 0.0063, 0.858], ["O", 0.4015, 0.5654, 0.3162], ["Ca", 0.6192, 0.9597, 0.4304], ["O", 0.9336, 0.4851, 0.0925], ["Si", 0.5611, 0.2775, 0.984], ["O", 0.555, 0.8877, 0.7893], ["O", 0.5559, 0.5802, 0.4806], ["Si", 0.8802, 0.0884, 0.6949], ["O", 0.3083, 0.9393, 0.7999], ["O", 0.4482, 0.1248, 0.7519], ["O", 0.3212, 0.4874, 0.8868], ["Si", 0.8942, 0.985, 0.088], ["O", 0.9363, 0.0043, 0.4414], ["Si", 0.7291, 0.4165, 0.8687], ["O", 0.7791, 0.086, 0.6007], ["O", 0.7617, 0.9763, 0.0681], ["Ca", 0.6684, 0.3084, 0.2829], ["O", 0.6048, 0.4061, 0.9183], ["Si", 0.7421, 0.5907, 0.203], ["O", 0.625, 0.1881, 0.9128], ["O", 0.75, 0.3523, 0.7549], ["O", 0.1522, 0.0082, 0.4945], ["O", 0.3346, 0.9642, 0.3774], ["O", 0.9569, 0.8756, 0.06], ["O", 0.1722, 0.2728, 0.2453], ["Si", 0.4926, 0.2416, 0.6759], ["Ca", 0.1059, 0.8123, 0.1672], ["Si", 0.2522, 0.0228, 0.1152], ["Ca", 0.2874, 0.6644, 0.4654], ["O", 0.6451, 0.6691, 0.2364], ["Ca", 0.3063, 0.2976, 0.8457], ["O", 0.8079, 0.363, 0.9701], ["O", 0.2392, 0.3534, 0.6604], ["Si", 0.8437, 0.3371, 0.6608], ["O", 0.1996, 0.4798, 0.3139], ["O", 0.1057, 0.6657, 0.4567], ["O", 0.3188, 0.9045, 0.1598], ["Si", 0.0054, 0.7462, 0.4746], ["Ca", 0.7303, 0.6866, 0.4218], ["O", 0.4123, 0.2496, 0.5647], ["O", 0.4251, 0.7108, 0.8727], ["Si", 0.4763, 0.4935, 0.413], ["O", 0.911, 0.0045, 0.2284], ["O", 0.8343, 0.0215, 0.806]]}, "run_times": ["r²SCAN and HSE06 on the channel's crystal in our DFT code (8 atoms): 15 s on 16 vCPUs (AMD EPYC).", "melt, quench and vibrations of the glass with PET-MAD, 6 runs (117 atoms): 1,856 to 2,880 s each on 4 vCPUs (AMD EPYC).", "r²SCAN relaxation of the glass in our DFT code, 6 runs (117 atoms): 149 to 402 s each on 16 vCPUs (AMD EPYC).", "levels of the glass in our DFT code, once with HSE06 and twice with dielectric-dependent PBE0, 6 runs (117 atoms): 276 to 575 s each on 16 vCPUs (AMD EPYC).", "melt and quench of the insulator on the channel with PET-MAD, 10 runs (230 atoms): 533 to 1,181 s each on 16 vCPUs (AMD EPYC, Intel Xeon).", "r²SCAN relaxation of the stack in our DFT code, 10 runs (230 atoms): 179 to 466 s each on 16 vCPUs (Intel Xeon)."]}